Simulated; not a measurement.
{"formula": "Cr4As3", "space_group": "Cm", "property": "surface energy and work function", "of": {"face": "(2 0 -1)", "terminations": ["half a plane of Cr, with As at 0.90 Å beneath it as cut", "half a plane of Cr, with CrAs at 0.78 Å beneath it as cut"]}, "method": {"name": "r²SCAN on a slab", "program": "dft", "known_error": "In our r²SCAN tests on four faces of Fe and Ni, work functions were 0.25 to 1.0 eV too low, and Fe's mean surface energy matched measurement; other magnets' are untested."}, "notes": ["The slab was started in the crystal's magnetic order, and no other was tried at the face.", "The surface stress is rough: in our test on one face of a metal, it went from 0.8 to 1.9 N/m with the mesh and the thickness.", "The moments are sizes, for each element's outermost atoms, however deep those lie. Each is within a sphere whose radius is about 0.4 of its atom's shortest bond, so a change in that bond at the face changes the value by that alone.", "The cut leaves half of one plane on each side, and a face that ends in a whole plane can have very different values.", "The cut breaks 18.5 Cr–As (2.54 to 2.63 Å) and 7.9 Cr–Cr (2.94 to 3.11 Å) bonds per nm², for the two new faces together.", "The slab's two sides differ, so its energy and stress are their means, and any pair of numbers is in the order of the terminations.", "The slab is bare and stoichiometric. A learned potential (PET-OMat) chose its cut and starting positions, from which r²SCAN relaxed it, with its middle held. A reconstruction may have been missed, and no other thickness was tried.", "The remaining notes are on the crystal's structure and ground state.", "r²SCAN puts the magnetic metals Cr, Fe and Co too low in energy beside many of their compounds, so one that has been made can seem unstable, most of all where that element is among its competing phases.", "r²SCAN can give a metal moments that are too large, or that the real one lacks, and can choose the wrong order.", "r²SCAN's large moments on Cr made several metals' volumes over 5% too large in our tests."], "caution": "The crystal's structure or ground state is in some doubt; see the notes after the results.", "structure": {"cell": {"a": 13.219, "b": 3.666, "c": 9.671, "beta": 103.64}, "sites": [["Cr", "2a", 0, 0, 0], ["Cr", "2a", 0.0008, 0, 0.5097], ["Cr", "2a", 0.223, 0, 0.654], ["Cr", "2a", 0.3509, 0, 0.0442], ["Cr", "2a", 0.4364, 0, 0.7728], ["Cr", "2a", 0.5667, 0, 0.214], ["Cr", "2a", 0.6565, 0, 0.9545], ["Cr", "2a", 0.7757, 0, 0.3352], ["As", "2a", 0.0716, 0, 0.7779], ["As", "2a", 0.1889, 0, 0.1516], ["As", "2a", 0.3605, 0, 0.5064], ["As", "2a", 0.6364, 0, 0.4847], ["As", "2a", 0.8137, 0, 0.8389], ["As", "2a", 0.936, 0, 0.2311]], "relaxed_in": "r²SCAN", "starting_structure": "a measured one from the Crystallography Open Database", "slab": {"atoms": 56, "thickness_A": 12.0, "surface_cell": {"a": 7.33, "b": 10.51, "gamma": 100.0}}}, "values": {"mean_surface_energy_J_per_m2": 0.9, "work_function_eV": [4.37, 4.28], "mean_tensile_surface_stress_averaged_over_directions_N_per_m": 0.6, "outer_atoms_move_out_from_slab_middle_A": [{"Cr": -0.59}, {"Cr": -0.55}], "moment_within_spheres_of_topmost_atoms_μB": [{"Cr": 3.46}, {"Cr": 3.36}], "their_moment_within_spheres_in_the_crystal_μB": [{"Cr": 3.11}, {"Cr": 3.11}]}, "ground_state": {"method": "r²SCAN", "program": "dft", "energy_above_hull_meV_per_atom": 40, "magnetic_order": "antiferromagnetic"}, "notes_on_the_results": {"notes": ["Another cut of this face gives 0.91 J/m², as the mean of its two sides.", "The remaining notes are on the crystal's structure and ground state.", "Its volume ends 7% larger than in the measured structure from which it began, which is beyond the usual error.", "An estimate puts this formula's other structure higher. It rests on a stored DFT result in the DFT code's r²SCAN.", "Against the structure on which the magnetic orders were first compared, the lowest one's relaxation strains the crystal by up to 3.5% and shifts atoms by up to 0.11 Å."]}, "run_times": {"this_property": ["The learned potential PET-OMat, first guess at the structure, which DFT may not use (28 atoms): 9 s on 4 vCPUs (AMD EPYC).", "The learned potential PET-OMat, screening and relaxations of candidate slabs, 4 runs: from 7 s (at most 97 atoms) to 3.2 min (at most 96 atoms, 7 faces) on 16 vCPUs, summing to 5.5 min.", "r²SCAN relaxation in a fixed cell, 6 runs (spin-polarised, cell with vacuum): from 2.0 min (56 atoms, 30 k-points, 5 steps) to 5.1 min (56 atoms, 20 k-points, 7 steps) on 16 vCPUs, summing to 20 min.", "r²SCAN single point, 9 runs (spin-polarised): from 2.2 min (56 atoms, 75 k-points, cell with vacuum) to 6.5 min (56 atoms, 48 k-points, cell with vacuum) on 16 vCPUs, summing to 33 min.", "r²SCAN single point (56 atoms, 288 k-points, spin-polarised): 4.0 min on 32 vCPUs (Intel Xeon).", "Together these used 18 vCPU-hours.", "These runs were for 6 cuts of its faces together."]}}